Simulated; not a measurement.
{"formula": "Sr2CoO4", "space_group": "C2/m", "property": "orbital make-up of the electronic states", "method": {"name": "r²SCAN+U (U = 2.3 eV on Co), with Löwdin's projections of the states", "program": "our DFT code", "known_error": "In our tests on eleven compounds of Cr to Ni, VASP's U, which acts on other orbitals than our DFT code's, gave the d states 1 to 9 points more of the valence edge, in one made the lowest empty state another band's, and moved the d states' centre up by up to 0.4 eV and the anion's p down by up to 0.6 in the five where those were compared, while another choice of orbitals often changes a share by 10 to 60% of itself."}, "notes": ["Our DFT code projects the states on free atoms' orbitals, made orthogonal by Löwdin's method, and our own script averages over energy, so counts and shares are approximate.", "A shell's centre is the mean energy of the middle 80% of its filled states, over all its element's atoms, and its marks are the means around their 10% and 90% points. Its count includes its share of the bonds, so a formally empty shell has one too.", "What a shell has below the lowest energy that is counted, as in the 2s bands of N, O and F, is left out, so its count can be short.", "Energies are from the Fermi level, and states are counted down to −12 eV. A shell may have gaps between its marks, so its centre is a mean and needn't be a level. Weight in a distant band can pull a mark far out, and the centre too.", "The U lowers the filled states of the shell that it acts on and raises the empty ones, so these figures depend on its size.", "Densities of states are of both spins, and are converged to about 5%, except beside narrow peaks and in dips. Those at the Fermi level are averaged over about 0.1 eV, so beside a steep edge they take in its tail.", "The rest of the states lies in shells that aren't named, such as most elements' outer s, or in no orbital, as between the atoms. Most metals' empty p shells aren't projected on, so their neighbours' counts and shares take in part of that weight.", "The empty d shell of Sr is projected on for the shares, and not for the counts.", "The d shell of Sr is wide enough to take in part of the neighbours' states, so its weight at the Fermi level can be too high.", "The remaining notes are on the crystal's structure and ground state.", "r²SCAN+U can choose the wrong magnetic order, or give one to a crystal that really has none."], "caution": "The crystal's structure or ground state is in some doubt; see the notes after the results.", "structure": {"cell": {"a": 12.921, "b": 3.905, "c": 7.62, "beta": 107.19}, "sites": [["Sr", "4i", 0.3586, 0, 0.1753], ["Sr", "4i", 0.3583, 0, 0.683], ["Co", "2a", 0, 0, 0], ["Co", "2c", 0, 0, 0.5], ["O", "2b", 0, 0.5, 0], ["O", "2d", 0, 0.5, 0.5], ["O", "4i", 0.0005, 0, 0.766], ["O", "4i", 0.1528, 0, 0.5751], ["O", "4i", 0.1599, 0, 0.0818]], "relaxed_in": "r²SCAN+U (U = 2.3 eV on Co)", "starting_structure": "a calculated one from the Materials Project"}, "values": {"filled_shells": {"Co 3d": {"electrons_per_atom": 6.8, "centre_eV": -5.43, "lower_mark_eV": -7.3, "upper_mark_eV": -2.0}, "O 2p": {"electrons_per_atom": 5.1, "centre_eV": -2.58, "lower_mark_eV": -5.3, "upper_mark_eV": -1.1}}, "states_at_the_fermi_level_per_eV_per_atom": 0.047, "mean_states_per_eV_per_atom_in_ranges_from_the_fermi_level": {"−1.5 to 0 eV": 0.54, "−0.3 to 0 eV": 0.047, "0 to 0.3 eV": 0.053, "0 to 1.5 eV": 0.32}, "shares_at_the_fermi_level_percent": {"O 2p": 72, "Co 3d": 21, "Sr 4d": 2, "the rest": 4}, "states_at_the_fermi_level_per_eV_per_atom_of_its_element": {"Sr 4d": 0.004, "Co 3d": 0.07, "O 2p": 0.06}}, "ground_state": {"method": "r²SCAN+U", "program": "our DFT code", "energy_above_hull_meV_per_atom": 6, "magnetic_order": "ferromagnetic", "kind_of_order_is_decided_in_this_method": false}, "notes_on_the_results": {"notes": ["Within 1.5 eV of the Fermi level the density of states, per eV and atom and averaged over about 0.1 eV, is highest (1.24) at −1.15 eV. It stays above half of that from −2.88 to −0.83 eV, which reaches beyond those 1.5 eV. Within 1.5 eV of the Fermi level it is lowest (0.047) at −0.15 eV.", "The remaining notes are on the crystal's structure and ground state.", "Another structure of this formula, one from the Materials Project in space group C2/m too but with its atoms arranged differently, lies 5 meV per atom below the crystal.", "The magnetic order is undecided, since the lowest states are too close to rank with confidence.", "The electrons with a U may settle in several states, and this is the lowest that a search found in this cell.", "The crystal comes out as a metal with its U, which suits insulators: a U favours moments, and an order of charges or orbitals that would open a gap can be missed."]}, "run_times": {"this_property": ["Our DFT code, r²SCAN+U single point with density of states, 2 runs (14 atoms, 500 k-points, 2,916-point k-mesh for the density of states, spin-polarised): 2.4 to 3.8 min each on 16 vCPUs (AMD EPYC).", "Of these, the runs added for the analysis of the shells (methods run: r²SCAN+U) used 38 vCPU-minutes.", "Of these, the runs added for the analysis of the Fermi level (methods run: r²SCAN+U) used 61 vCPU-minutes.", "A calculation may also rest on runs that weren't added for it."]}}